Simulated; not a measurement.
{"formula": "Y4NiGa", "space_group": "P2_1/m", "property": "electric field gradients and quadrupole couplings", "method": {"name": "r²SCAN", "program": "our DFT code", "known_error": "In our tests on 74 crystals, none a known magnet or with a U, 83 quadrupole couplings lay typically 10% from the measured ones, but small ones can be far off, and in four salts with nearly degenerate d orbitals Fe's Mössbauer splittings were mostly 1.6 to 3 times too large."}, "notes": ["The gradients are for atoms at rest. Vzz is the tensor's principal value of largest size. A coupling is the size of eQVzz/h, for the isotope's tabulated quadrupole moment Q (Stone, IAEA, INDC(NDS)-0833, 2021). A site's number counts its element's sites in the structure's order.", "The gradient at Ni is less sure than the known error says. In our repeats of gradients over 0.3 × 10²¹ V/m² that passed our other checks, our DFT code's and VASP's sizes differed by over a quarter at 17 of 48 sites of Ni and 12 of 44 of Ir, against 4% of all others.", "The gradients are those of the magnetic state, whose order, uneven filling of the orbitals or slight distortion can give a site a gradient or an asymmetry that the structure's symmetry forbids. Where it makes a site's atoms differ, the largest is given. An NQR line leaves out the hyperfine field of that order, which would split it."], "caution": "Some of these results are doubtful; see the notes after them.", "structure": {"cell": {"a": 6.176, "b": 6.823, "c": 7.847, "beta": 108.18}, "sites": [["Y", "2e", 0.0507, 0.25, 0.3945], ["Y", "2e", 0.0836, 0.25, 0.8896], ["Y", "4f", 0.4972, 0.0014, 0.2776], ["Ni", "2e", 0.7453, 0.25, 0.5667], ["Ga", "2e", 0.6912, 0.25, 0.0435]], "relaxed_in": "r²SCAN", "starting_structure": "a calculated one from the Alexandria database"}, "values": {"sites": {"Y1": {"Vzz_1e21_V_per_m2": null}, "Y2": {"Vzz_1e21_V_per_m2": null}, "Y3": {"Vzz_1e21_V_per_m2": 9.07, "asymmetry": 0.61}, "Ni": {"Vzz_1e21_V_per_m2": -7.68, "asymmetry": 0.9, "isotope": "61Ni", "quadrupole_coupling_size_MHz": 30.1, "highest_NQR_line_MHz": 16.9}, "Ga": {"Vzz_1e21_V_per_m2": -3.2, "asymmetry": 0.7, "Vzz_axis": "at 41° to its shortest bond (to Y)", "isotope": "69Ga", "quadrupole_coupling_size_MHz": 13.2, "highest_NQR_line_MHz": 7.14}}}, "ground_state": {"method": "r²SCAN", "program": "our DFT code", "energy_above_hull_meV_per_atom": 71, "magnetic_order": "antiferromagnetic"}, "notes_on_the_results": {"notes": ["In 10²¹ V/m², Vzz comes out as +2.47 (asymmetry 0.22) at Y1 and −2.72 (asymmetry 0.74) at Y2. That isn't given as a value, since it changes much with the k-points.", "At Ga, a coarser mesh of k-points changes the gradient by 17%.", "By Löwdin's projections, Ga's p orbital along the axis of Vzz holds 0.94 electrons, and the two across it 0.94 each on average. These counts move charge from anions to cations, so they compare only between sites with like neighbours, and to about 0.03 electron. In our tests an imbalance of under 0.2 electron followed the gradient poorly.", "At Y3 and Ni, a coarser mesh of k-points may change the gradient by up to a quarter, or by 0.04 × 10²¹ V/m² where it is small.", "Where the asymmetry is near 1, Vzz's sign and axis say little.", "The remaining notes are on the crystal's structure and ground state.", "Only some starts reach its moments, and DFT often gives such a metal moments that the real one lacks, so this one's may not be real."]}, "run_times": {"this_property": ["Our DFT code, r²SCAN single point with electric field gradients, 2 runs (12 atoms, spin-polarised): 8.1 min (576 k-points) and 9.1 min (288 k-points) on 16 vCPUs (Intel Xeon).", "Our DFT code, r²SCAN single point, 2 runs (12 atoms, 288 k-points, spin-polarised): 4.3 to 20 min each on 16 vCPUs (Intel Xeon).", "Together these used 11 vCPU-hours."]}}